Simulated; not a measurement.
{"formula": "HfMn2", "space_group": "P6_3/mmc", "property": "shifts of the vibrations at Γ with pressure", "method": {"name": "harmonic modes at Γ, from force constants by displacements in r²SCAN, in cells with 2% less and more volume, with the shape and atoms relaxed, in the same magnetic order", "program": "The DFT code, with our own scripts for the modes and their slopes", "known_error": "In our only test on a metal, Sb, the slope was nearly twice the measured one, while in 14 insulators without moments, half of 62 measured slopes, all under 10 cm⁻¹ per GPa, were met within 0.4."}, "notes": ["A Grüneisen parameter is −d ln ν/d ln V, and a slope is that times the frequency over the bulk modulus, both at zero pressure and 0 K.", "In our tests, two codes' Grüneisen parameters differed by up to 0.15 for lines above 170 cm⁻¹, and mostly by up to 0.4 for those from 90 to 150, and none under 90 was compared. For a line near 90 cm⁻¹ that pressure softens fast, they were −5.9 and −4.4.", "In our tests on 20 non-magnetic metals in r²SCAN, 1.5 times the k-points along each axis changed the highest line's Grüneisen parameter by 3% or less in 18, and by 10 and 14% in the other two.", "The magnetic order lowers the symmetry, and so splits some lines. Their means are given.", "The k-points can move a metal's low modes far: in our tests a denser mesh raised one by half in one metal, and made a large imaginary one real in another.", "The values leave out spin–orbit coupling.", "The remaining notes are on the crystal's structure and ground state.", "A non-collinear magnetic order, of which none was calculated, may be lower.", "r²SCAN can give a metal moments that are too large, or that the real one lacks, and can choose the wrong order.", "r²SCAN's large moments on Mn made several metals' volumes over 5% too large in our tests."], "caution": "Some of these results are doubtful; see the notes after them.", "structure": {"cell": {"a": 5.154, "c": 8.262}, "sites": [["Hf", "4f", "1/3", "2/3", 0.0681], ["Mn", "2a", 0, 0, 0], ["Mn", "6h", 0.8289, 0.6578, 0.25]], "relaxed_in": "r²SCAN", "starting_structure": "a measured one from the Crystallography Open Database"}, "values": {"highest_mode_slope_cm-1_per_GPa": 4.1, "highest_mode_gruneisen_parameter": 1.2, "least_gruneisen_parameter_of_modes_from_50_cm-1": 0.6, "modes": [{"frequency_cm-1": 90, "symmetry": "E2u", "allowed_in": "neither Raman nor infrared", "gruneisen_parameter": 0.6, "slope_cm-1_per_GPa": 0.6, "kinetic_energy_and_motion": "Hf 94%"}, {"frequency_cm-1": 113, "symmetry": "B1g", "allowed_in": "neither Raman nor infrared", "gruneisen_parameter": 1.0, "slope_cm-1_per_GPa": 1.2, "kinetic_energy_and_motion": "Hf 100%"}, {"frequency_cm-1": 118, "symmetry": "E2g", "allowed_in": "Raman", "gruneisen_parameter": 1.2, "slope_cm-1_per_GPa": 1.5, "kinetic_energy_and_motion": "Hf 64%, Mn 36%"}, {"frequency_cm-1": 126, "symmetry": "B2u", "allowed_in": "neither Raman nor infrared", "gruneisen_parameter": 1.1, "slope_cm-1_per_GPa": 1.5, "kinetic_energy_and_motion": "Hf 99%"}, {"frequency_cm-1": 135, "symmetry": "E1g", "allowed_in": "Raman", "gruneisen_parameter": 1.4, "slope_cm-1_per_GPa": 2.0, "kinetic_energy_and_motion": "Hf 99%"}, {"frequency_cm-1": 147, "symmetry": "A1g", "allowed_in": "Raman", "gruneisen_parameter": 1.1, "slope_cm-1_per_GPa": 1.7, "kinetic_energy_and_motion": "Hf 100%"}, {"frequency_cm-1": 151, "symmetry": "E1u", "allowed_in": "infrared", "gruneisen_parameter": 1.2, "slope_cm-1_per_GPa": 1.9, "kinetic_energy_and_motion": "Mn 65%, Hf 35%"}, {"frequency_cm-1": 152, "symmetry": "A2u", "allowed_in": "infrared", "gruneisen_parameter": 1.1, "slope_cm-1_per_GPa": 1.8, "kinetic_energy_and_motion": "Mn 63%, Hf 37%"}, {"frequency_cm-1": 155, "symmetry": "E2g", "allowed_in": "Raman", "gruneisen_parameter": 1.4, "slope_cm-1_per_GPa": 2.2, "kinetic_energy_and_motion": "Mn 66%, Hf 34%"}, {"frequency_cm-1": 159, "symmetry": "E2u", "allowed_in": "neither Raman nor infrared", "gruneisen_parameter": 1.6, "slope_cm-1_per_GPa": 2.7, "kinetic_energy_and_motion": "Mn 100%"}, {"frequency_cm-1": 180, "symmetry": "E1g", "allowed_in": "Raman", "gruneisen_parameter": 1.42, "slope_cm-1_per_GPa": 2.7, "kinetic_energy_and_motion": "Mn 99%"}, {"frequency_cm-1": 184, "symmetry": "B1g", "allowed_in": "neither Raman nor infrared", "gruneisen_parameter": 1.41, "slope_cm-1_per_GPa": 2.8, "kinetic_energy_and_motion": "Mn 100%"}, {"frequency_cm-1": 186, "symmetry": "A2g", "allowed_in": "neither Raman nor infrared", "gruneisen_parameter": 1.45, "slope_cm-1_per_GPa": 2.9, "kinetic_energy_and_motion": "Mn 100%"}, {"frequency_cm-1": 189, "symmetry": "B1u", "allowed_in": "neither Raman nor infrared", "gruneisen_parameter": 1.52, "slope_cm-1_per_GPa": 3.0, "kinetic_energy_and_motion": "Mn 100%"}, {"frequency_cm-1": 215, "symmetry": "B2u", "allowed_in": "neither Raman nor infrared", "gruneisen_parameter": 0.91, "slope_cm-1_per_GPa": 2.1, "kinetic_energy_and_motion": "Mn 100%"}, {"frequency_cm-1": 215, "symmetry": "E1u", "allowed_in": "infrared", "gruneisen_parameter": 1.31, "slope_cm-1_per_GPa": 3.0, "kinetic_energy_and_motion": "Mn 98%"}, {"frequency_cm-1": 220, "symmetry": "E2u", "allowed_in": "neither Raman nor infrared", "gruneisen_parameter": 1.35, "slope_cm-1_per_GPa": 3.2, "kinetic_energy_and_motion": "Mn 94%"}, {"frequency_cm-1": 253, "symmetry": "A2u", "allowed_in": "infrared", "gruneisen_parameter": 1.19, "slope_cm-1_per_GPa": 3.2, "kinetic_energy_and_motion": "Mn 99%"}, {"frequency_cm-1": 254, "symmetry": "E2g", "allowed_in": "Raman", "gruneisen_parameter": 1.27, "slope_cm-1_per_GPa": 3.5, "kinetic_energy_and_motion": "Mn 99%"}, {"frequency_cm-1": 258, "symmetry": "E1u", "allowed_in": "infrared", "gruneisen_parameter": 1.26, "slope_cm-1_per_GPa": 3.5, "kinetic_energy_and_motion": "Mn 99%"}, {"frequency_cm-1": 320, "symmetry": "A1g", "allowed_in": "Raman", "gruneisen_parameter": 1.13, "slope_cm-1_per_GPa": 3.9, "kinetic_energy_and_motion": "Mn 100%"}, {"frequency_cm-1": 324, "symmetry": "B2u", "allowed_in": "neither Raman nor infrared", "gruneisen_parameter": 1.2, "slope_cm-1_per_GPa": 4.1, "kinetic_energy_and_motion": "Mn 99%"}], "bulk_modulus_GPa": 94, "percent_change_of_axes_for_1_percent_of_volume": {"a": 0.33, "c": 0.33}}, "ground_state": {"method": "r²SCAN", "program": "dft", "energy_above_hull_meV_per_atom": 0, "magnetic_order": "antiferromagnetic"}, "notes_on_the_results": {"notes": ["If it's really a metal, free electrons largely hide the infrared lines.", "A separate calculation of its harmonic spectrum, by frozen waves, found no imaginary mode at its own wavevectors.", "The remaining notes are on the crystal's structure and ground state.", "Its volume ends 7% larger than in the measured structure from which it began, which is beyond the usual error.", "In its magnetic order, a distortion strains the crystal by up to 1.3% and shifts atoms by up to 0.06 Å, which is averaged out in the structure that is given."]}, "run_times": {"this_property": ["r²SCAN relaxation in a fixed cell, 6 runs (24 atoms, 224 k-points, spin-polarised): from 63 s (2 steps) to 4.8 min (5 steps) on 16 vCPUs, summing to 12 min.", "r²SCAN finite-difference Γ-point phonons with their ground state, 3 runs (24 atoms, 224 k-points, spin-polarised): 2.7 to 3.2 h each on 16 vCPUs (AMD EPYC), summing to 8.5 h.", "Together these used 139 vCPU-hours."]}}